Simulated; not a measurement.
{"series": "Ions by the loss of EtCp from Mo(EtCp)Hₙ, in the gas", "what_changes": "the number of H ligands, n", "about": "These values are gathered from the members' own records, and the series may have further members that aren't given here. A pair of members is compared in the methods that have both. The methods disagree on it if two put it in opposite orders, each by more than any stated margin, and it's otherwise too close to tell if one is within that margin. Signs are counted likewise. A percentage is null where the mean size is within the margin. Agreement between methods doesn't show that they're right.", "quantities": [{"quantity": "the threshold at 0 K of dissociative attachment, with the electron on what is lost, in eV", "methods_and_checks": ["A threshold is the least energy that an electron has to bring for the parts at rest, with no barrier or resonance calculated, and a negative one means that the step gives out energy. Single points in PySCF, in a triple-zeta basis with diffuse functions (quadruple zeta for CCSD(T)), on ωB97X-D3(BJ) structures, with a shared spin–orbit shift and, unless the value is vertical, zero-point energy. A member may never have been made. Each ion has the lowest form that any start reached. Other isomers weren't searched for, and may lie lower. Thresholds of attachment aren't checked against measurements."], "members": [{"member": "e⁻ + Mo(EtCp) → Mo + EtCp⁻", "ωB97M-V": 0.59, "PBE0-D3(BJ)": 0.5, "r²SCAN-D4": 0.42, "B2GP-PLYP-D3(BJ)": 0.68, "CCSD(T)": 0.58}, {"member": "e⁻ + Mo(EtCp)H2 → MoH2 + EtCp⁻", "ωB97M-V": 1.83, "PBE0-D3(BJ)": 1.74, "r²SCAN-D4": 1.63, "B2GP-PLYP-D3(BJ)": 1.94, "CCSD(T)": 1.89}], "agreement": {"margin": 0.05, "all methods": {"on_each_member's_sign": {"agree": 2, "disagree": 0}, "on_each_pair's_order": {"agree": 1, "disagree": 0}}, "PBE0-D3(BJ) against ωB97M-V": {"on_each_member's_sign": {"agree": 2, "disagree": 0}, "on_each_pair's_order": {"agree": 1, "disagree": 0}, "mean_difference": -0.09, "mean_absolute_difference_as_percent_of_the_mean_size": 7.4, "mean_absolute_difference_in_changes_between_members_as_percent_of_their_mean_size": 0.0}, "r²SCAN-D4 against ωB97M-V": {"on_each_member's_sign": {"agree": 2, "disagree": 0}, "on_each_pair's_order": {"agree": 1, "disagree": 0}, "mean_difference": -0.185, "mean_absolute_difference_as_percent_of_the_mean_size": 15.3, "mean_absolute_difference_in_changes_between_members_as_percent_of_their_mean_size": 2.4}, "B2GP-PLYP-D3(BJ) against ωB97M-V": {"on_each_member's_sign": {"agree": 2, "disagree": 0}, "on_each_pair's_order": {"agree": 1, "disagree": 0}, "mean_difference": 0.1, "mean_absolute_difference_as_percent_of_the_mean_size": 8.3, "mean_absolute_difference_in_changes_between_members_as_percent_of_their_mean_size": 1.6}, "CCSD(T) against ωB97M-V": {"on_each_member's_sign": {"agree": 2, "disagree": 0}, "on_each_pair's_order": {"agree": 1, "disagree": 0}, "mean_difference": 0.025, "mean_absolute_difference_as_percent_of_the_mean_size": 2.9, "mean_absolute_difference_in_changes_between_members_as_percent_of_their_mean_size": 5.6}}}, {"quantity": "the threshold at 0 K of dissociative ionisation, in eV", "methods_and_checks": ["A threshold is the least energy that an electron has to bring for the parts at rest, with no barrier or resonance calculated, and a negative one means that the step gives out energy. Single points in PySCF, in a triple-zeta basis with diffuse functions (quadruple zeta for CCSD(T)), on ωB97X-D3(BJ) structures, with a shared spin–orbit shift and, unless the value is vertical, zero-point energy. A member may never have been made. Each ion has the lowest form that any start reached. Other isomers weren't searched for, and may lie lower. The check that follows covers only the members that are marked as within it. On 16 measured thresholds of dissociative ionisation (of halomethanes, three hydrides and three carbonyls), ωB97M-V is off by a mean of 0.25 eV (2.1%), which passes the limit of 3% that was set beforehand, as do its trends."], "members": [{"member": "e⁻ + Mo(EtCp) → Mo⁺ + EtCp + 2 e⁻", "ωB97M-V": 9.17, "PBE0-D3(BJ)": 9.3, "r²SCAN-D4": 9.47, "B2GP-PLYP-D3(BJ)": 9.38, "CCSD(T)": 9.39}, {"member": "e⁻ + Mo(EtCp)H2 → MoH2⁺ (rearranged) + EtCp + 2 e⁻", "note": "MoH2⁺ has 1 new H–H contact at a bonding distance (0.77 Å). So this value isn't comparable with an intact ion's. ", "ωB97M-V": 10.49, "PBE0-D3(BJ)": 10.47, "r²SCAN-D4": 10.53, "B2GP-PLYP-D3(BJ)": 10.63, "CCSD(T)": 10.63}], "agreement": {"margin": 0.05, "all methods": {"on_each_member's_sign": {"agree": 2, "disagree": 0}, "on_each_pair's_order": {"agree": 1, "disagree": 0}}, "PBE0-D3(BJ) against ωB97M-V": {"on_each_member's_sign": {"agree": 2, "disagree": 0}, "on_each_pair's_order": {"agree": 1, "disagree": 0}, "mean_difference": 0.055, "mean_absolute_difference_as_percent_of_the_mean_size": 0.8, "mean_absolute_difference_in_changes_between_members_as_percent_of_their_mean_size": 11.4}, "r²SCAN-D4 against ωB97M-V": {"on_each_member's_sign": {"agree": 2, "disagree": 0}, "on_each_pair's_order": {"agree": 1, "disagree": 0}, "mean_difference": 0.17, "mean_absolute_difference_as_percent_of_the_mean_size": 1.7, "mean_absolute_difference_in_changes_between_members_as_percent_of_their_mean_size": 19.7}, "B2GP-PLYP-D3(BJ) against ωB97M-V": {"on_each_member's_sign": {"agree": 2, "disagree": 0}, "on_each_pair's_order": {"agree": 1, "disagree": 0}, "mean_difference": 0.175, "mean_absolute_difference_as_percent_of_the_mean_size": 1.8, "mean_absolute_difference_in_changes_between_members_as_percent_of_their_mean_size": 5.3}, "CCSD(T) against ωB97M-V": {"on_each_member's_sign": {"agree": 2, "disagree": 0}, "on_each_pair's_order": {"agree": 1, "disagree": 0}, "mean_difference": 0.18, "mean_absolute_difference_as_percent_of_the_mean_size": 1.8, "mean_absolute_difference_in_changes_between_members_as_percent_of_their_mean_size": 6.1}}}, {"quantity": "the threshold at 0 K of dissociative attachment, with the electron on what remains, in eV", "methods_and_checks": ["A threshold is the least energy that an electron has to bring for the parts at rest, with no barrier or resonance calculated, and a negative one means that the step gives out energy. Single points in PySCF, in a triple-zeta basis with diffuse functions (quadruple zeta for CCSD(T)), on ωB97X-D3(BJ) structures, with a shared spin–orbit shift and, unless the value is vertical, zero-point energy. A member may never have been made. Each ion has the lowest form that any start reached. Other isomers weren't searched for, and may lie lower. Thresholds of attachment aren't checked against measurements."], "members": [{"member": "e⁻ + Mo(EtCp) → Mo⁻ + EtCp", "ωB97M-V": 1.64, "PBE0-D3(BJ)": 1.76, "r²SCAN-D4": 1.67, "B2GP-PLYP-D3(BJ)": 1.84, "CCSD(T)": 1.6}, {"member": "e⁻ + Mo(EtCp)H2 → MoH2⁻ + EtCp", "ωB97M-V": 2.48, "PBE0-D3(BJ)": 2.37, "r²SCAN-D4": 2.24, "B2GP-PLYP-D3(BJ)": 2.74, "CCSD(T)": 2.55}], "agreement": {"margin": 0.05, "all methods": {"on_each_member's_sign": {"agree": 2, "disagree": 0}, "on_each_pair's_order": {"agree": 1, "disagree": 0}}, "PBE0-D3(BJ) against ωB97M-V": {"on_each_member's_sign": {"agree": 2, "disagree": 0}, "on_each_pair's_order": {"agree": 1, "disagree": 0}, "mean_difference": 0.005, "mean_absolute_difference_as_percent_of_the_mean_size": 5.6, "mean_absolute_difference_in_changes_between_members_as_percent_of_their_mean_size": 27.4}, "r²SCAN-D4 against ωB97M-V": {"on_each_member's_sign": {"agree": 2, "disagree": 0}, "on_each_pair's_order": {"agree": 1, "disagree": 0}, "mean_difference": -0.105, "mean_absolute_difference_as_percent_of_the_mean_size": 6.6, "mean_absolute_difference_in_changes_between_members_as_percent_of_their_mean_size": 32.1}, "B2GP-PLYP-D3(BJ) against ωB97M-V": {"on_each_member's_sign": {"agree": 2, "disagree": 0}, "on_each_pair's_order": {"agree": 1, "disagree": 0}, "mean_difference": 0.23, "mean_absolute_difference_as_percent_of_the_mean_size": 11.2, "mean_absolute_difference_in_changes_between_members_as_percent_of_their_mean_size": 7.1}, "CCSD(T) against ωB97M-V": {"on_each_member's_sign": {"agree": 2, "disagree": 0}, "on_each_pair's_order": {"agree": 1, "disagree": 0}, "mean_difference": 0.015, "mean_absolute_difference_as_percent_of_the_mean_size": 2.7, "mean_absolute_difference_in_changes_between_members_as_percent_of_their_mean_size": 13.1}}}]}